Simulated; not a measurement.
{"formula": "Rb6AuI3Cl2", "space_group": "C2/m", "property": "relaxed structure and formation energy", "method": {"name": "r²SCAN+rVV10", "program": "our DFT code"}, "notes": ["A learned potential took the relaxation's first steps, and DFT finished it. No distortion of lower symmetry was looked for, except any that an order of spins or orbitals brings, so the crystal may be unstable against one.", "The values with spin–orbit coupling rest on a further run, with no atom moved. All the others leave it out. In our tests on six compounds, our DFT code and VASP differed by 0.01 eV per atom on average in the coupling's effect on the formation energy.", "The hull is built from a list of measured and predicted phases of these elements, in the same method. Most of those were relaxed by a learned potential and then loosely by DFT, which in a few left the potential's cell as it was.", "In our tests the cohesive energies of 22 transition metals missed by 0.4 eV per atom on average, and a compound carries its elements' errors in proportion.", "A label such as Rb1 counts that element's sites, in the structure's order.", "The formation energy is relative to bcc Rb, fcc Au, solid I₂ and Cl₂ molecules.", "Our list of phases has no other structure of this formula, so none was compared.", "In our tests on compounds of Rh, Ir, Pd, Pt or Au with oxygen or a halogen, the gap in r²SCAN+rVV10 was typically 30 to 50% narrower than HSE06's, which may itself be too wide.", "With spin–orbit coupling a gap in r²SCAN+rVV10 is usually too narrow, so it needn't be nearer the real one than the gap without."], "values": {"formation_energy_eV_per_atom": -1.626, "energy_above_hull_meV_per_atom": 34, "cohesive_energy_eV_per_atom": 2.94, "band_gap_eV": 3.79, "gap_is_direct": false, "least_direct_gap_eV": 3.8, "density_g_per_cm3": 3.8, "volume_Å3_per_atom": 42.32, "magnetic_order": "none", "formation_energy_with_spin_orbit_eV_per_atom": -1.607, "band_gap_with_spin_orbit_eV": 3.63, "least_direct_gap_with_spin_orbit_eV": 3.69, "dimensions_of_bonding": 3, "is_polar": false, "nearest_neighbours_Å": {"Rb–Cl": 3.32, "Rb–Au": 3.42, "Rb–I": 3.56}, "neighbours": {"Rb1": "2 Cl at 3.35 Å, 1 Au at 3.45 Å and 3 I (1 at 3.59 and 2 at 3.63 Å)", "Rb2": "3 Cl (1 at 3.32 and 2 at 3.34 Å) and 3 I (1 at 3.62 and 2 at 3.63 Å) [RbCl₃I₃ octahedron, angles 85 to 95°]", "Rb3": "1 Cl at 3.34 Å, 2 Au at 3.42 Å and 3 I (2 at 3.56 and 1 at 3.62 Å) [RbClI₃, with angles of 86, 87, 91 and 176°]", "Au": "6 Rb (4 at 3.42 and 2 at 3.45 Å) [octahedron, angles 84 to 96°]", "I1": "6 Rb (4 at 3.56 and 2 at 3.62 Å)", "I2": "6 Rb (1 at 3.59, 1 at 3.62 and 4 at 3.63 Å)", "Cl": "6 Rb (1 at 3.32, 3 at 3.34 and 2 at 3.35 Å)"}, "lowest_mixture_of_other_formulas": [{"formula": "RbI", "space_group": "Fm-3m", "share_of_atoms": 0.5, "formation_energy_eV_per_atom": -1.71, "structure_is_from": "the Materials Project"}, {"formula": "RbCl", "space_group": "Pm-3m", "share_of_atoms": 0.333, "formation_energy_eV_per_atom": -2.282, "structure_is_from": "the Materials Project"}, {"formula": "RbAu", "space_group": "Cmcm", "share_of_atoms": 0.167, "formation_energy_eV_per_atom": -0.26, "structure_is_from": "Alexandria"}], "energy_above_that_mixture_meV_per_atom": 34}, "structure": {"cell": {"a": 21.471, "b": 4.922, "c": 9.872, "beta": 103.16}, "sites": [["Rb", "4i", 0.1646, 0, 0.1044], ["Rb", "4i", 0.173, 0, 0.5683], ["Rb", "4i", 0.491, 0, 0.7561], ["Au", "2a", 0, 0, 0], ["I", "2c", 0, 0, 0.5], ["I", "4i", 0.336, 0, 0.1663], ["Cl", "4i", 0.3315, 0, 0.6631]], "relaxed_in": "r²SCAN+rVV10", "before_relaxation": {"source": "a calculated one from the Alexandria database", "space_group": "C2/m", "cell": {"a": 22.086, "b": 5.047, "c": 10.173, "beta": 103.41}, "sites": [["Rb", "4i", 0.1663, 0, 0.1022], ["Rb", "4i", 0.1727, 0, 0.5696], ["Rb", "4i", 0.4917, 0, 0.7519], ["Au", "2a", 0, 0, 0], ["I", "2c", 0, 0, 0.5], ["I", "4i", 0.3357, 0, 0.1674], ["Cl", "4i", 0.3312, 0, 0.6629]]}}, "notes_on_the_results": {"notes": ["The RbCl in the mixture lies 5 meV per atom below its usual form, which is in space group Fm-3m (COD 9009736).", "The RbAu in the mixture lies 20 meV per atom below a measured form, which is in space group Pm-3m (COD 1517938).", "No moments survive from a start with parallel spins.", "The band gap is indirect, from a point near k = (0.92, 0.43, −0.03) to the zone-boundary point k = (0, 0, 0.5). The least direct gap lies at the zone-boundary point k = (0.5, 0.5, −0.5). Here k is in the reciprocal axes of the conventional cell."], "on_the_method": {"known_error": "On compounds with a large volume per atom in our tests, it missed measured formation enthalpies by 0.06 eV per atom and volumes by 1.7% on average. Its competing phases and elements may have used any of our builds. Put on one zero, their energies agreed within 0.13 meV per atom in nine of ten, but about one magnetic run in fifty ended in another state."}}, "run_times": {"relaxation_and_ground_state": ["The learned potential PET-MAD, first guess at the structure, which DFT may not use (12 atoms): 10 s on 4 vCPUs (AMD EPYC).", "Our DFT code, r²SCAN+rVV10 single point, 2 runs (12 atoms): 16 s (15 k-points) and 37 s (25 k-points, spin-polarised) on 4 vCPUs (Intel Xeon).", "Our DFT code, r²SCAN+rVV10 relaxation, 2 runs (12 atoms): 16 s (96 k-points, 2 steps) and 19 s (25 k-points, 6 steps) on 16 vCPUs (Intel Xeon).", "Our DFT code, r²SCAN+rVV10 single point with band energies, 2 runs (12 atoms, 25 k-points): 13 s (bands at 50 k-points) and 15 s (bands at 60 k-points) on 16 vCPUs (Intel Xeon).", "Our DFT code, r²SCAN+rVV10+SOC single point with band energies, 2 runs (12 atoms, 15 k-points): 10 s (with a search for the band edges over many further k-points) and 31 s (bands at 11 k-points) on 16 vCPUs.", "Together these used 32 vCPU-minutes."]}}